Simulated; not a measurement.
{"what": "The least recoil energy that knocks OH off a surface, as in sputtering and in the ion step of plasma atomic layer etching", "surface": "β-Si₃N₄(0001) with 6.0 OH and 6.0 NH per nm²", "kick": "It's given to the group OH, led by its O, along the outward normal. All its atoms get the same velocity, whereas a real collision usually hits one. Of a recoil of the O alone, only 94% would be the motion of the group as a whole, so its threshold could be quite different.", "series": "Other records change the material, its ending, the modifier, its coverage, the kicked atoms or the angle.", "method": "Born–Oppenheimer molecular dynamics in plane-wave PAW DFT, with r²SCAN in VASP, a cutoff of 400 eV and no dipole correction. It has Γ alone, Gaussian smearing of 0.08 eV, whose free energy it follows, and the PAW files H, N, O and Si.", "search": "The kicked atoms are given one common velocity, and the rest start still, at 0 K. Velocity Verlet moves them on VASP's forces, with no thermostat and a time step that keeps each move under about 0.1 Å. As bonds stretch, the electrons are solved again from spin-polarised starts, and a lower state is taken. A trial near the threshold then goes back to about where that state became the lower. The energy that it still gains is added to the outward motion of the kicked atoms and their ligands. A trial ends once the leading atom has turned back, or has come clear, with whatever it carries, by 2.5 Å more than the covalent radii's sum and at least 4 Å, or by 0.8 Å less once it's over the whole slab and pulled by under 0.2 eV/Å. One that does neither in 1.6 ps or 700 steps, or that nears the slab's next image, counts as not leaving. One that is clear counts as leaving if it has energy to spare. That is its kinetic energy along the normal, less the binding that remains and the numerical drift of the total energy, of which a hot molecule, or one with atoms that weren't kicked, is charged only its rise's share. The binding comes from the slab and the fragment calculated apart, each neutral and as it stands. Kicks are tried until one that takes it off and one that doesn't lie within 6%. That assumes that a stronger kick never does less, which can fail where the atom runs into others or can take them with it. Where that seemed likely, a weaker kick was tried too.", "limits": "This is one site and one direction, and counts only the first flight. What leaves is taken to be neutral, and the electrons stay in their lowest state that was found. Their total spin is free to change, which a real flight may be too quick for, and would then cost more. There are no vibrations, which would spread the threshold, and no spin–orbit coupling, which would lower it for a heavy open-shell atom. It isn't the ion energy at which sputtering begins, since an ion passes on only part of its energy, and that has to be turned outwards.", "check_against_measurements": "Three thresholds in r²SCAN were checked against electron-beam damage. A threshold's largest part is the energy to free an atom, which was checked by 24 elements' cohesive energies, without zero-point or spin–orbit terms. In r²SCAN those are a mean of 0.36 eV (6%) off, and the differences between elements 0.51 eV (25%), of which 94% have the right sign. The three thresholds meet the marks that were set beforehand, and those differences miss theirs, of 20%. Neither check has a surface of this sort, so it's unchecked.", "slab": "H₃₆N₆₀O₉Si₄₅, over 150 Å². The slab was cut from the bulk crystal, with five atomic planes. Its lowest layers are held at the bulk's places, and their cut bonds are capped with H. Its top was annealed with the learned potential PET-MAD-S 1.6, and r²SCAN+rVV10 then chose among several forms. The crystal's own narrow channels run straight through the slab, to its held back. Its lowest empty level lies at its back. A search found a rearranged form of the unmodified surface that r²SCAN+rVV10 puts 5.17 eV a cell lower, which wasn't used. Its lattice is r²SCAN+rVV10's, from our DFT code. Its free atoms were relaxed in r²SCAN in VASP, to a largest force of 0.03 eV/Å.", "threshold_in_r²SCAN": {"eV": 6.83, "between_eV": [6.681, 7.048], "found": "where the spare energy vanishes, by interpolation", "the_O_leaves_just_above_it_as": "OH", "ratio_to_the_frozen_removal_energy": 1.15}, "the_kicked_atoms": {"about": "In r²SCAN, before the kick. Bonds are judged by distance, up to 1.25 times the covalent radii's sum, but none is counted between a compound's cations, and only one for an H on a non-metal. Bader's charges scatter by about 0.1 e between like atoms.", "kicked_mass_Da": 17.0, "depth_of_the_O_under_the_highest_atom_Å": 0.0, "bonds_to_the_rest_Å": {"O–Si": [1.63]}, "bonds_within_the_group_Å": {"O–H": [0.97]}, "Bader_charges_e": {"the_kicked_O": -1.5, "the_whole_group": -0.82, "mean_of_the_atoms_that_hold_it": {"Si": 3.11}}, "the_slab's_gap_on_these_k_points_eV": 5.01}, "frozen_removal_energy": {"about": "The energy to take the kicked atoms far away with every atom frozen, theirs and the slab's, as single points on the r²SCAN structure. The slab and the free atoms are each neutral, and each the lowest that a few starting spins led to. The other methods start from r²SCAN's electronic states, and only rVV10 has long-range dispersion. Nothing relaxes, so it's more than a desorption energy.", "eV": {"r²SCAN": 5.92, "r²SCAN+rVV10": 6.02, "PBEsol": 6.26, "RPBE": 5.45, "HSE06": 5.86}, "the_methods": "agree that it costs energy", "spread_eV": 0.81, "spread_%_of_r²SCAN's": 13.6, "moments_in_r²SCAN_μB": {"free OH": 1, "the slab that is left": 1.0}}, "trials_in_r²SCAN": [{"kick_eV": 6.681, "outcome": "OH comes clear, but would fall back", "after_fs": 87, "steps_calculated": 72, "highest_rise_of_the_group's_centre_Å": 2.78, "kinetic_energy_along_the_normal_eV": 0.09, "binding_that_remains_eV": 0.17, "spare_eV": -0.16, "gained_by_changes_of_spin_state_eV": 0.03, "drift_of_the_total_energy_%_of_the_kick": 1.3}, {"kick_eV": 7.048, "outcome": "OH leaves", "after_fs": 70, "steps_calculated": 57, "highest_rise_of_the_group's_centre_Å": 2.98, "kinetic_energy_along_the_normal_eV": 0.49, "binding_that_remains_eV": 0.17, "spare_eV": 0.23, "gained_by_changes_of_spin_state_eV": 0.01, "drift_of_the_total_energy_%_of_the_kick": 1.3}, {"kick_eV": 8.592, "outcome": "OH leaves", "after_fs": 46, "steps_calculated": 38, "highest_rise_of_the_group's_centre_Å": 3.0, "kinetic_energy_along_the_normal_eV": 2.21, "binding_that_remains_eV": 0.1, "spare_eV": 2.02, "gained_by_changes_of_spin_state_eV": 0.15, "drift_of_the_total_energy_%_of_the_kick": 1.0}], "the_slowest_flight_that_left": {"about": "In r²SCAN, after the kick of 7.048 eV. The rise, the kinetic energy and the pull are along the normal, for the centre of mass of the kicked atoms with any ligands that hung on them, less any that have broken away. Their moment is that within the PAW spheres, which hold only part of it.", "columns": ["fs", "rise_Å", "kinetic_energy_eV", "the_cell's_potential_energy_eV", "pull_back_eV_per_Å", "moment_μB"], "rows": [[6.14, 0.53, 5.54, 1.46, 4.11, 0.0], [12.84, 1.0, 3.63, 3.14, 3.68, 0.0], [22.07, 1.52, 1.97, 4.66, 2.8, 0.0], [35.57, 2.05, 0.99, 5.7, 1.14, 0.56], [52.07, 2.54, 0.63, 6.02, 0.45, 0.65]], "hardest_pull_eV_per_Å": 4.15, "at_a_rise_of_Å": 0.61, "as_OH_comes_clear": {"angle_from_the_normal_deg": 33, "kinetic_energy_of_its_sideways_motion_eV": 0.21, "kinetic_energy_of_its_rotation_and_vibration_eV": 0.0, "kinetic_energy_of_the_slab_eV": 0.36, "largest_move_of_an_atom_of_the_slab_Å": 0.22}}, "tests_of_the_method": {"The frozen removal energy in r²SCAN on a shifted 2×2 mesh": {"eV": 5.92, "difference_eV": 0.0, "difference_%": 0.0}}, "structure": {"about": "In Å, with atoms counted from 0.", "cell": [[13.158, 0.0, 0.0], [-6.579, 11.395, 0.0], [0.0, 0.0, 22.3]], "symbols": ["Si", "Si", "Si", "Si", "Si", "Si", "Si", "Si", "Si", "N", "N", "N", "N", "N", "N", "N", "N", "N", "N", "N", "N", "Si", "Si", "Si", "Si", "Si", "Si", "Si", "Si", "Si", "N", "N", "N", "N", "N", "N", "N", "N", "N", "N", "N", "N", "Si", "Si", "Si", "Si", "Si", "Si", "Si", "Si", "Si", "N", "N", "N", "N", "N", "N", "N", "N", "N", "N", "N", "N", "Si", "Si", "Si", "Si", "Si", "Si", "Si", "Si", "Si", "N", "N", "N", "N", "N", "N", "N", "N", "N", "N", "N", "N", "Si", "Si", "Si", "Si", "Si", "Si", "Si", "Si", "Si", "N", "N", "N", "N", "N", "N", "N", "N", "N", "N", "N", "N", "H", "H", "H", "H", "H", "H", "H", "H", "H", "H", "H", "H", "H", "H", "H", "H", "H", "H", "H", "H", "H", "H", "H", "H", "H", "H", "H", "O", "O", "O", "H", "H", "H", "O", "O", "O", "H", "H", "H", "O", "O", "O", "H", "H", "H"], "positions": [[1.52, 2.207, 3.197], [1.52, 9.804, 3.197], [8.099, 6.006, 3.197], [3.908, 4.011, 3.197], [10.487, 0.212, 3.197], [-2.672, 7.809, 3.197], [1.152, 5.177, 3.197], [7.731, 1.378, 3.197], [7.731, 8.975, 3.197], [2.193, 3.798, 3.197], [8.772, 0.0, 3.197], [-4.386, 7.597, 3.197], [-0.203, 9.989, 3.197], [6.376, 6.19, 3.197], [-0.203, 2.392, 3.197], [4.609, 2.426, 3.197], [4.609, 10.023, 3.197], [-1.97, 6.225, 3.197], [-4.406, 10.375, 3.197], [2.173, 6.577, 3.197], [8.752, 2.779, 3.197], [5.059, 1.591, 4.649], [5.059, 9.188, 4.649], [-1.52, 5.39, 4.649], [-3.908, 11.183, 4.649], [2.672, 7.384, 4.649], [9.251, 3.586, 4.649], [-1.152, 10.017, 4.649], [5.427, 6.218, 4.649], [-1.152, 2.42, 4.649], [4.386, 0.0, 4.649], [4.386, 7.597, 4.649], [-2.193, 3.798, 4.649], [0.203, 5.205, 4.649], [6.782, 1.406, 4.649], [6.782, 9.003, 4.649], [1.97, 1.372, 4.649], [1.97, 8.969, 4.649], [8.549, 5.171, 4.649], [4.406, 4.818, 4.649], [10.985, 1.02, 4.649], [-2.173, 8.617, 4.649], [1.505, 2.21, 6.096], [1.505, 9.806, 6.096], [8.083, 6.008, 6.096], [3.913, 3.997, 6.096], [10.493, 0.198, 6.096], [-2.666, 7.796, 6.096], [1.161, 5.189, 6.096], [7.74, 1.391, 6.096], [7.74, 8.988, 6.097], [2.193, 3.798, 6.119], [8.772, 0.0, 6.119], [-4.386, 7.597, 6.119], [-0.222, 9.993, 6.1], [6.357, 6.194, 6.1], [-0.222, 2.396, 6.101], [4.615, 2.409, 6.1], [4.615, 10.005, 6.1], [-1.964, 6.207, 6.1], [-4.394, 10.39, 6.101], [2.185, 6.591, 6.1], [8.764, 2.793, 6.1], [5.079, 1.588, 7.563], [5.079, 9.184, 7.564], [-1.5, 5.386, 7.564], [-3.914, 11.203, 7.564], [2.665, 7.404, 7.563], [9.243, 3.606, 7.563], [-1.165, 10.002, 7.563], [5.414, 6.203, 7.563], [-1.165, 2.405, 7.564], [4.386, 0.001, 7.667], [4.386, 7.597, 7.667], [-2.193, 3.799, 7.667], [0.22, 5.227, 7.549], [6.8, 1.429, 7.549], [6.8, 9.026, 7.549], [1.942, 1.377, 7.549], [1.942, 8.973, 7.549], [8.521, 5.175, 7.549], [4.416, 4.792, 7.549], [10.995, 0.994, 7.549], [-2.163, 8.591, 7.549], [1.536, 2.218, 9.015], [1.536, 9.814, 9.016], [8.115, 6.017, 9.015], [3.89, 4.021, 9.015], [10.469, 0.222, 9.015], [-2.689, 7.819, 9.016], [1.152, 5.158, 9.015], [7.732, 1.36, 9.015], [7.732, 8.957, 9.015], [2.193, 3.799, 9.142], [8.772, 0.0, 9.142], [-4.386, 7.598, 9.142], [-0.168, 10.012, 8.971], [6.411, 6.213, 8.97], [-0.168, 2.415, 8.971], [4.571, 2.446, 8.97], [4.571, 10.043, 8.971], [-2.007, 6.245, 8.971], [-4.404, 10.334, 8.971], [2.175, 6.535, 8.971], [8.754, 2.737, 8.971], [4.546, 1.866, 2.36], [4.546, 9.463, 2.36], [-2.033, 5.664, 2.36], [-3.89, 10.602, 2.359], [2.69, 6.803, 2.359], [9.268, 3.005, 2.359], [-0.657, 10.323, 2.36], [5.922, 6.525, 2.36], [-0.657, 2.727, 2.36], [1.971, 1.461, 2.0], [1.971, 9.058, 2.0], [8.55, 5.26, 2.0], [4.328, 4.775, 2.0], [10.907, 0.976, 2.0], [-2.251, 8.573, 2.0], [0.28, 5.159, 2.0], [6.859, 1.361, 2.0], [6.859, 8.958, 2.0], [4.103, 1.824, 9.635], [4.104, 9.421, 9.635], [-2.474, 5.623, 9.636], [-3.632, 10.24, 9.635], [2.948, 6.44, 9.634], [9.527, 2.643, 9.635], [-0.473, 10.729, 9.635], [6.107, 6.93, 9.635], [-0.473, 3.131, 9.635], [2.062, 1.391, 10.322], [2.061, 8.987, 10.322], [8.641, 5.19, 10.321], [1.872, 0.439, 10.256], [1.872, 8.035, 10.256], [8.452, 4.237, 10.257], [4.344, 4.89, 10.321], [10.923, 1.092, 10.321], [-2.236, 8.689, 10.322], [5.264, 5.203, 10.254], [11.843, 1.403, 10.255], [-1.316, 9.001, 10.256], [0.173, 5.116, 10.322], [6.751, 1.319, 10.32], [6.752, 8.915, 10.321], [-0.557, 5.757, 10.256], [6.02, 1.958, 10.25], [6.022, 9.555, 10.254]], "held_atoms": [0, 1, 2, 3, 4, 5, 6, 7, 8, 9, 10, 11, 12, 13, 14, 15, 16, 17, 18, 19, 20, 21, 22, 23, 24, 25, 26, 27, 28, 29, 30, 31, 32, 33, 34, 35, 36, 37, 38, 39, 40, 41, 105, 106, 107, 108, 109, 110, 111, 112, 113, 114, 115, 116, 117, 118, 119, 120, 121, 122], "kicked_atoms": [132, 135], "direction_of_the_kick": [0, 0, 1], "moves_of_over_0.2_Å_by_the_end_of_the_trial_at_7.048_eV": {"H 126": [-0.13, 0.1, 0.14], "O 132": [-0.42, 0.82, 2.96], "H 135": [-0.63, 0.93, 3.32], "H 148": [0.13, 0.06, 0.16]}}, "run_times": ["r²SCAN relaxation in VASP (150 atoms): 2,514 s on 32 vCPUs (AMD EPYC).", "single point in VASP (r²SCAN), 7 runs (148 to 150 atoms): 70 to 419 s each on 32 vCPUs (AMD EPYC, Intel Xeon).", "single points of a free atom or molecule in VASP, in several spin states (r²SCAN), 4 runs (2 atoms): 60 to 157 s each on 16 vCPUs (AMD EPYC, Intel Xeon).", "a leg of a r²SCAN trajectory in VASP, 6 runs (150 atoms): 382 to 4,676 s each on 32 vCPUs (AMD EPYC, Intel Xeon).", "single points in VASP (r²SCAN, r²SCAN+rVV10, PBEsol, RPBE), 2 runs (148 to 150 atoms): 112 to 188 s each on 32 vCPUs (AMD EPYC).", "single points of a free atom or molecule in VASP, in several spin states (r²SCAN, r²SCAN+rVV10, PBEsol, RPBE) (2 atoms): 64 s on 16 vCPUs (AMD EPYC).", "r²SCAN single point in VASP, with Bader's charges by critic2 (150 atoms): 269 s on 32 vCPUs (AMD EPYC).", "single points in VASP (r²SCAN, HSE06), 2 runs (148 to 150 atoms): 563 to 1,006 s each on 32 vCPUs (AMD EPYC, Intel Xeon).", "single points of a free atom or molecule in VASP, in several spin states (r²SCAN, HSE06) (2 atoms): 82 s on 16 vCPUs (AMD EPYC)."]}